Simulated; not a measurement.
{"formula": "La3Pd8Ga3", "space_group": "C2/m", "property": "Bader charges", "method": {"name": "r²SCAN, with Bader's analysis of the density", "program": "our DFT code", "known_error": "In our tests on over 100 crystals, our DFT code's and VASP's mean charges of an element differed by 0.01 e in the median, and by about 0.3 e at most, in perchlorates, where our DFT code's match a calculation with all the electrons."}, "notes": ["Sites are numbered by element in the order of the structure's list, and are given only where an element's atoms differ by 0.05 e or more.", "A Bader charge is not an oxidation state: in a salt it's usually smaller, and in an alloy it also counts how the atoms share the space.", "Our own script averages the atoms' charges, and gives any maximum of the density on a bond between two like atoms of a non-metal or metalloid to those atoms.", "Electrons between the atoms, as in an electride, count as an atom's unless the density has a maximum there."], "structure": {"cell": {"a": 15.978, "b": 4.417, "c": 9.115, "beta": 123.15}, "sites": [["La", "2a", 0, 0, 0], ["La", "4i", 0.2947, 0, 0.326], ["Pd", "4i", 0.1177, 0, 0.3967], ["Pd", "4i", 0.1275, 0, 0.8355], ["Pd", "4i", 0.3488, 0, 0.7437], ["Pd", "4i", 0.4955, 0, 0.3254], ["Ga", "2c", 0, 0, 0.5], ["Ga", "4i", 0.3269, 0, 0.9982]], "relaxed_in": "r²SCAN", "starting_structure": "a calculated one from the Alexandria database"}, "values": {"mean_charges_e": {"La": 1.59, "Pd": -0.7, "Ga": 0.29}, "charges_of_unlike_sites_e": {"La1": 1.62, "La2": 1.57, "Pd1": -0.67, "Pd2": -0.8, "Pd3": -0.86, "Pd4": -0.49, "Ga1": 0.46, "Ga2": 0.21}, "mean_basin_volumes_Å3": {"La": 20.7, "Pd": 20.2, "Ga": 15.1}}, "ground_state": {"method": "r²SCAN", "program": "our DFT code", "energy_above_hull_meV_per_atom": 17, "magnetic_order": "none"}, "run_times": {"this_property": ["Our DFT code, r²SCAN single point with Bader charges (14 atoms, 360 k-points): 25 s on 16 vCPUs (AMD EPYC)."]}}